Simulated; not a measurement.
{"formula": "CaCuP", "space_group": "P6_3/mmc", "property": "point defect", "of": {"defect": "interstitial P"}, "method": {"name": "HSE06 supercell at one k-point, with the atoms held where r²SCAN left them after a search in PBEsol, and corrected for its size", "program": "VASP 6.6.1, with our DFT code for the band gap and the permittivities, and pydefect 0.10.1 for the correction", "known_error": "This sort of defect wasn't checked systematically, but donors' levels deeper than 0.1 eV were 0.3 eV from measured ones on average, and anion vacancies' 0.5 eV; those tests had no host whose gap r²SCAN closes."}, "notes": ["Charges from −1 to −3 were calculated, in a supercell of 48 atoms whose images lie 10.5 Å apart. There, at one mean-value k-point, away from Γ, VASP relaxed nine defect structures with PBEsol, and then, with r²SCAN, the best at each charge that the defect held. A relaxation stops, often at its first step in the second functional, once it is predicted to gain under 4 meV more in the first or 8 meV in the second, and that gain is counted. One that runs out of steps may have up to 50 meV left. The size correction (after Kumagai and Oba) uses a static permittivity of 16.1 to 19.3 by axis, from our DFT code's perturbation theory with r²SCAN. That functional gives this crystal next to no gap, so the permittivity is a rough one, from a coarse k-mesh that avoids the points of high symmetry, and with the response to a field in HSE06.", "A shallow level's depth isn't the hybrid's own, since the model takes its mass and permittivity from the study in r²SCAN."], "caution": "Some of these results are doubtful; see the notes after them.", "values": {"host_band_gap_eV": 0.41, "stable_charges": [0, -1], "further_charges_may_be_stable": true, "transition_levels": [{"charges": "0/-1", "above_valence_band_eV": 0.01, "below_conduction_band_eV": 0.4, "kind": "shallow acceptor"}]}, "structure": {"cell": {"a": 4.01, "c": 7.895}, "sites": [["Ca", "2a", 0, 0, 0], ["Cu", "2c", "1/3", "2/3", 0.25], ["P", "2d", "1/3", "2/3", 0.75]], "relaxed_in": "r²SCAN", "starting_structure": "a calculated one from the Materials Project"}, "ground_state": {"method": "r²SCAN", "program": "our DFT code", "energy_above_hull_meV_per_atom": 0, "magnetic_order": "none"}, "notes_on_the_results": {"notes": ["VASP then ran HSE06 on two of the defect's structures and on the perfect cell, with the atoms held. Those are the states that were stable in r²SCAN or might become so, and the hybrid hasn't tested any other charge. The valence-band top is the perfect cell's highest level, moved by r²SCAN's step from its k-point to the true top, and the gap of 0.4 eV is HSE06's by our DFT code.", "As the Fermi level rises through the gap, the defect's charge goes from 0 to −1. (0/−1) is shallow: no supercell had that charge, and a hydrogen-like model with a calculated band mass of 0.23 free-electron masses binds it by roughly 0.011 eV. No positive state was found to be stable in the gap.", "Counting from the valence-band top, the study from r²SCAN's energies, in the same gap, has (0/−1) shallow, about 0.011 eV from the valence-band top by a hydrogen-like model.", "At a charge of −1, it has 1 P at 2.19 Å, 3 Cu at 2.41 Å and 2 Ca at 2.67 Å, and one P atom has moved 1.1 Å away from it.", "No run was made at a charge of 0, so a deeper state there isn't ruled out. No run was made at a positive charge, since the search stops where PBEsol shows no level of the defect's own for more holes, so such a state isn't ruled out.", "Only its likeliest places were calculated, so a lower one may have been missed. With so narrow a gap in r²SCAN the bands are far from parabolic, so the band mass is rough, and so is a shallow level's depth. Only the nearest neighbours are listed, so longer bonds may be left out.", "In r²SCAN the crystal's bands meet or nearly do, so its step to the valence-band top is rough.", "The remaining notes are on the crystal's structure and ground state.", "The ground state's bands, in r²SCAN, touch or overlap only slightly, and that functional can close a real gap."]}, "run_times": {"this_property": ["Our DFT code, r²SCAN single point (6 atoms, 108 k-points): 5 s on 4 vCPUs (AMD EPYC).", "Our DFT code, HSE06 single point with band energies (6 atoms, 196 k-points, bands at 2 k-points): 32 s on 16 vCPUs (AMD EPYC).", "Our DFT code, r²SCAN single point with band energies (6 atoms, 196 k-points, bands at 4 k-points): 7 s on 4 vCPUs (AMD EPYC).", "Our DFT code, r²SCAN DFPT permittivity and Born charges with their ground state (6 atoms, 108 k-points): 2.4 min on 4 vCPUs (AMD EPYC).", "Our DFT code, HSE06 DFPT permittivity and Born charges with their ground state (6 atoms, 108 k-points): 12 min on 16 vCPUs (AMD EPYC).", "Our DFT code, r²SCAN DFPT Γ-point phonons with their ground state (6 atoms, 108 k-points): 7.9 min on 4 vCPUs (AMD EPYC).", "pydefect, finite-size charge corrections, 14 runs: 2 to 4 s each on 4 vCPUs (AMD EPYC), summing to 37 s.", "Its runs, timed or not, include those on the perfect crystal, and the semilocal search for the defect's structures."]}}